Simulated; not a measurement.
{"formula": "Ba2Sr6PtIn", "space_group": "Fm-3m", "property": "Bader charges", "method": {"name": "r²SCAN, with Bader's analysis of the density", "program": "our DFT code", "known_error": "In our tests on over 100 crystals, our DFT code's and VASP's mean charges of an element differed by 0.01 e in the median, and by about 0.3 e at most, in perchlorates, where our DFT code's match a calculation with all the electrons."}, "notes": ["A Bader charge is not an oxidation state: in a salt it's usually smaller, and in an alloy it also counts how the atoms share the space.", "Our own script averages the atoms' charges, and gives any maximum of the density on a bond between two like atoms of a non-metal or metalloid to those atoms.", "The values leave out spin–orbit coupling.", "The remaining notes are on the crystal's structure and ground state.", "r²SCAN can give a metal moments that are too large, or that the real one lacks, and can choose the wrong order."], "caution": "Some of these results are doubtful; see the notes after them.", "values": {"mean_charges_e": null}, "structure": {"cell": {"a": 12.72}, "sites": [["Ba", "8c", 0.25, 0.25, 0.25], ["Sr", "24e", 0.2354, 0, 0], ["Pt", "4a", 0, 0, 0], ["In", "4b", 0.5, 0.5, 0.5]], "relaxed_in": "r²SCAN", "starting_structure": "a calculated one from the Alexandria database"}, "ground_state": {"method": "r²SCAN", "program": "our DFT code", "energy_above_hull_meV_per_atom": 82, "magnetic_order": "ferromagnetic", "kind_of_order_is_decided_in_this_method": false}, "notes_on_the_results": {"notes": ["A run for this analysis departs from the ground state's: a moment differs by 0.33 μB. So one of the two isn't converged, or they are in different states. For that reason its figures, which follow, don't count as the crystal's values.", "Bader charges, in e, as each element's mean: Ba +0.42, Sr +0.91, Pt −3.71 and In −2.59.", "The atoms' regions have mean volumes, in Å³, of: Ba 60.8, Sr 36.8, Pt 87.2 and In 85.2.", "The remaining notes are on the crystal's structure and ground state.", "The magnetic order is undecided, since the runs disagree on how the lowest states rank.", "In the search of magnetic orders, one start in a larger cell ended lower, in a structure of lower symmetry."]}, "run_times": {"this_property": ["Our DFT code, r²SCAN single point with Bader charges, 2 runs (10 atoms, 6×6×6 k-mesh, spin-polarised): 2.6 to 5.4 min each on 4 vCPUs (Intel Xeon)."]}}